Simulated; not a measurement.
{"formula": "Mg14MnFeO16", "space_group": "Pmmm", "property": "effective masses", "method": {"name": "r²SCAN+U without spin–orbit coupling or phonons, as the bare bands' conductivity masses, averaged over each edge's carriers at 300 K", "program": "The DFT code and BoltzTraP2 26.3.1"}, "notes": ["A carrier's mass is the harmonic mean over directions.", "The distance to the next band is the least at one k-point, among the states within 0.1 eV of the edge.", "The moments are held in their order, which a real crystal may have lost at 300 K. Another order, even of nearly the same energy, can halve or double a heavy mass.", "Values are capped at 50 mₑ. A heavier mass is only rough, and the interpolation's noise can make it far too light.", "The calculated cell is nearly 32 copies of a smaller one. That folds the bands, so the next band can be the same one, brought from another wavevector.", "These masses can depend strongly on the U, and with the same U two codes differed by a quarter in one of our tests. Real carriers in such a crystal may hop as small polarons, which are left out.", "The remaining notes are on the crystal's structure and ground state.", "In our tests on oxides, the gap in r²SCAN with a U missed measured ones by 0.5 eV on average, and was about as often too wide as too narrow.", "r²SCAN+U can choose the wrong magnetic order, or give one to a crystal that really has none."], "caution": "Some of these results are doubtful; see the notes after them.", "values": {"electron_mass_mₑ": 0.37, "electron_masses_by_direction_mₑ": {"along a": 0.36, "along c": 0.37, "along b": 0.37}, "electron_density_of_states_mass_mₑ": 0.36, "effective_density_of_conduction_states_at_300_K_per_cm3": 5.5e+18, "distance_to_the_next_conduction_band_of_its_spin_eV": 0.24, "hole_mass_mₑ": 26, "hole_masses_by_direction_mₑ": {"along a": 8.8, "along c": "over 50", "along b": "over 50"}, "hole_density_of_states_mass_mₑ": 14, "effective_density_of_valence_states_at_300_K_per_cm3": 1.4e+21, "distance_to_the_next_valence_band_of_its_spin_eV": 0.24}, "structure": {"cell": {"a": 4.243, "b": 8.442, "c": 8.485}, "sites": [["Mg", "1a", 0, 0, 0], ["Mg", "1e", 0, 0.5, 0], ["Mg", "2o", 0.5, 0.2507, 0], ["Mg", "2p", 0.5, 0.2521, 0.5], ["Mg", "2s", 0.5, 0, 0.2476], ["Mg", "2t", 0.5, 0.5, 0.2501], ["Mg", "4u", 0, 0.2513, 0.2473], ["Mn", "1c", 0, 0, 0.5], ["Fe", "1g", 0, 0.5, 0.5], ["O", "1b", 0.5, 0, 0], ["O", "1d", 0.5, 0, 0.5], ["O", "1f", 0.5, 0.5, 0], ["O", "1h", 0.5, 0.5, 0.5], ["O", "2m", 0, 0.2497, 0], ["O", "2n", 0, 0.2558, 0.5], ["O", "2q", 0, 0, 0.2427], ["O", "2r", 0, 0.5, 0.2415], ["O", "4v", 0.5, 0.2496, 0.251]], "relaxed_in": "r²SCAN+U (U = 1.7 eV on Mn and 2.5 eV on Fe)", "starting_structure": "a calculated one from the Materials Project"}, "ground_state": {"method": "r²SCAN+U", "program": "dft", "energy_above_hull_meV_per_atom": 13, "magnetic_order": "antiferromagnetic"}, "notes_on_the_results": {"notes": ["Holes: 8.82 mₑ along a, 710 along c and 36000 along b, with a harmonic mean of 26.1. Their density-of-states mass, with all bands and valleys, is 14.5 mₑ. At the edge's own wavevector, the next band of its spin lies 0.55 eV lower. Among the states within 0.1 eV of the edge, that vertical distance falls to about 0.24 eV.", "The remaining notes are on the crystal's structure and ground state.", "The lowest calculated mixture of competing phases rests on the fitted energy of Fe, with which that metal's compounds are usually off by 0.1 eV for each of its atoms, and seldom by over 0.3. Alloys and other metal-rich compounds of Fe are left out in r²SCAN+U, and one of them might lower the mixture."], "on_the_method": {"known_error": "We have no test on magnets or on bands as narrow as its holes', whose masses depend strongly on the functional and the U, and whose real carriers often hop as small polarons."}}, "run_times": {"this_property": ["r²SCAN+U single point with band energies, 8 runs (64 atoms, 72 k-points, spin-polarised): from 51 s (bands at 26 k-points) to 3.6 min (bands at 160 k-points) on 16 vCPUs (AMD EPYC), summing to 19 min.", "BoltzTraP2, band interpolation and Boltzmann transport (64 atoms, 12 bands, 249 irreducible k-points): 8 s on 4 vCPUs (AMD EPYC).", "Together these used 5.1 vCPU-hours."]}}